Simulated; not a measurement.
{"formula": "Nb2MnPt3", "space_group": "Cmmm", "property": "relaxed structure and formation energy", "method": {"name": "r²SCAN", "program": "dft", "known_error": "On magnetic metals in our tests, it missed measured formation enthalpies by 0.08 eV per atom and volumes by 2% on average. Its competing phases and elements may have used any of our builds. Put on one zero, their energies agreed within 0.13 meV per atom in nine of ten, but about one magnetic run in fifty ended in another state."}, "notes": ["A learned potential took the relaxation's first steps, and DFT finished it. No distortion of lower symmetry was looked for, except any that an order of spins or orbitals brings, so the crystal may be unstable against one.", "The values with spin–orbit coupling rest on a further run, with no atom moved and the spins started along c. All the others leave it out.", "The hull is built from a list of measured and predicted phases of these elements, in the same method. Most of those were relaxed by a learned potential and then loosely by DFT, which in a few left the potential's cell as it was.", "In our tests the cohesive energies of 22 transition metals missed by 0.4 eV per atom on average, and a compound carries its elements' errors in proportion.", "The states at the Fermi level are averaged over about 0.1 eV.", "A label such as Pt1 counts that element's sites, in the structure's order.", "The formation energy is relative to bcc Nb, antiferromagnetic δ-Mn (lower in r²SCAN than its usual form) and fcc Pt.", "Our list of phases has no other structure of this formula, so none was compared.", "r²SCAN can give a metal moments that are too large, or that the real one lacks, and can choose the wrong order."], "values": {"formation_energy_eV_per_atom": -0.62, "energy_above_hull_meV_per_atom": 106, "cohesive_energy_eV_per_atom": 6.14, "band_gap_eV": 0.0, "states_at_fermi_level_per_eV_per_atom": 0.58, "unenhanced_sommerfeld_coefficient_mJ_per_K2_per_mol_of_atoms": 1.38, "density_g_per_cm3": 14.6, "volume_Å3_per_atom": 15.66, "magnetic_order": "antiferromagnetic", "kind_of_order_is_decided_in_this_method": true, "net_moment_μB_per_formula_unit": 0.0, "formation_energy_with_spin_orbit_eV_per_atom": -0.612, "band_gap_with_spin_orbit_eV": 0.0, "states_at_fermi_level_with_spin_orbit_per_eV_per_atom": 0.58, "dimensions_of_bonding": 3, "is_polar": false, "nearest_neighbours_Å": {"Nb–Mn": 2.79, "Pt–Pt": 2.79}, "neighbours": {"Nb": "2 Mn at 2.79 Å, 2 Nb at 2.81 Å and 8 Pt (2 at 2.81, 4 at 2.82 and 2 at 2.83 Å) [cuboctahedron]", "Mn": "4 Nb at 2.79 Å and 8 Pt (4 at 2.80 and 4 at 2.82 Å) [cuboctahedron]", "Pt1": "4 Pt at 2.79 Å, 4 Nb at 2.81 Å and 4 Mn at 2.82 Å [cuboctahedron]", "Pt2": "4 Pt (2 at 2.79 and 2 at 2.82 Å), 2 Mn at 2.80 Å and 6 Nb (4 at 2.82 and 2 at 2.83 Å) [cuboctahedron]"}, "shortest_distances_of_other_pairs_Å": {"Mn–Mn": 3.96}, "lowest_mixture_of_other_formulas": [{"formula": "NbPt", "space_group": "P4/mmm", "share_of_atoms": 0.667, "formation_energy_eV_per_atom": -0.71, "structure_is_by_analogy": true}, {"formula": "MnPt", "space_group": "P4/mmm", "share_of_atoms": 0.333, "formation_energy_eV_per_atom": -0.76, "structure_is_from": "the Materials Project"}], "energy_above_that_mixture_meV_per_atom": 106}, "structure": {"cell": {"a": 3.956, "b": 11.855, "c": 4.007}, "sites": [["Nb", "4i", 0, 0.334, 0], ["Mn", "2a", 0, 0, 0], ["Pt", "2c", 0.5, 0, 0.5], ["Pt", "4j", 0, 0.1655, 0.5]], "relaxed_in": "r²SCAN", "before_relaxation": {"source": "a calculated one from the Alexandria database", "space_group": "Cmmm", "cell": {"a": 3.924, "b": 11.831, "c": 4.057}, "sites": [["Nb", "4i", 0, 0.3381, 0], ["Mn", "2a", 0, 0, 0], ["Pt", "2c", 0.5, 0, 0.5], ["Pt", "4j", 0, 0.1652, 0.5]]}}, "run_times": {"relaxation_and_ground_state": ["The learned potential PET-OMat, first guess at the structure, which DFT may not use (6 atoms): 12 s on 4 vCPUs (AMD EPYC).", "r²SCAN single point, 10 runs (spin-polarised): from 12 s (6 atoms, 120 k-points) to 30 s (6 atoms, 900 k-points) on 4 vCPUs (Intel Xeon), summing to 3.1 min.", "r²SCAN single point, 3 runs (12 atoms, spin-polarised): from 5 s (200 k-points, light settings) to 26 s (270 k-points, light settings) on 16 vCPUs, summing to 47 s.", "r²SCAN relaxation, 4 runs (spin-polarised): from 17 s (6 atoms, 400 k-points, 6 steps) to 35 s (12 atoms, 486 k-points, 4 steps) on 16 vCPUs (Intel Xeon), summing to 1.9 min.", "r²SCAN single point with band energies (12 atoms, 486 k-points, bands at 216 k-points, spin-polarised): 64 s on 16 vCPUs (Intel Xeon).", "r²SCAN single point with density of states (12 atoms, 96 k-points, 768-point k-mesh for the density of states, spin-polarised): 38 s on 16 vCPUs (Intel Xeon).", "r²SCAN+SOC single point with density of states (12 atoms, 96 k-points, 768-point k-mesh for the density of states): 1.8 min on 16 vCPUs (Intel Xeon).", "Together these used 1.9 vCPU-hours."]}}